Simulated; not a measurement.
{"formula": "NH4MnF3", "space_group": "Pnma", "property": "magnetic ground state among collinear orders", "method": {"name": "r²SCAN+U (U = 1.7 eV on Mn)", "program": "dft", "known_error": "On oxides and halides with a U in our tests, it told rightly whether a magnet has a net moment or is an antiferromagnet in 158 of 184, missed measured ordered moments by 0.3 μB on average, and gave an order to 10 of 11 that really have none. Its competing phases and elements may have used any of our builds. Put on one zero, their energies agreed within 0.13 meV per atom in nine of ten, but about one magnetic run in fifty ended in another state."}, "notes": ["The moments are spins alone, and a site's is that within a sphere whose radius is about 0.4 of its atom's shortest bond.", "In our tests on five chlorides and bromides, the gap in r²SCAN with a U was up to 1.5 eV too narrow. We have tested no fluoride, whose gap may be several eV too narrow."], "caution": "Some of these results are doubtful; see the notes after them.", "structure": {"cell": {"a": 5.931, "b": 8.588, "c": 5.941}, "sites": [["N", "4c", 0.0009, 0.25, 0.502], ["H", "4c", 0.0306, 0.25, 0.6724], ["H", "4c", 0.3296, 0.25, 0.0211], ["H", "8d", 0.0709, 0.1526, 0.429], ["Mn", "4a", 0, 0, 0], ["F", "4c", 0.0192, 0.25, 0.9771], ["F", "8d", 0.2237, 0.0117, 0.2763]], "relaxed_in": "r²SCAN+U (U = 1.7 eV on Mn)", "starting_structure": "a calculated one from the Materials Project"}, "values": {"magnetic_order": "antiferromagnetic", "kind_of_order_is_decided_in_this_method": true, "net_moment_μB_per_formula_unit": 0.0, "site_moments_μB": {"Mn": [4.25, -4.25]}, "list_of_orders": [{"order": "the ground state's order (spins opposed in all of the Mn–Mn pairs at 4.20 Å, all at 4.30 Å and none at 5.94 Å)", "energy_meV_per_magnetic_atom": -26}, {"order": "spins opposed in all of the Mn–Mn pairs at 4.20 Å, half at 4.30 Å and none at 5.94 Å", "energy_meV_per_magnetic_atom": -22}, {"order": "spins opposed in all of the Mn–Mn pairs at 4.20 Å, none at 4.30 Å and none at 5.94 Å", "energy_meV_per_magnetic_atom": -18.0}, {"order": "spins opposed in half of the Mn–Mn pairs at 4.20 Å, all at 4.30 Å and all at 5.94 Å", "energy_meV_per_magnetic_atom": -17.7}, {"order": "parallel spins", "energy_meV_per_magnetic_atom": 0}]}, "ground_state": {"method": "r²SCAN+U", "program": "dft", "energy_above_hull_meV_per_atom": 0}, "notes_on_the_results": {"notes": ["By their coarse meshes of k-points, the list's energies can be several meV off.", "Spins are opposed in all of the Mn–Mn pairs at 4.20 Å and in all at 4.29 Å. The spins form alternating (110) layers, 2.4 Å apart. The pairs that F bridges at over 140° are Mn–F–Mn at 4.20 Å (167°) and 4.29 Å (171°), all opposed.", "This is the lowest state found from 17 collinear starts. The list's distances and energies, per Mn, are from rougher runs with fewer k-points, on the structure relaxed from parallel spins. With the two compared states relaxed and with the full k-points, this state lies 26 meV per Mn below parallel spins. The list leaves out further states, from −17.6 up."]}}